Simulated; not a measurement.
{"formula": "CaAl2Si2", "space_group": "P-3m1", "property": "phonon spectrum", "method": {"name": "harmonic phonons by finite displacements in r²SCAN", "program": "The DFT code for the forces and phonopy 4.13 for the interpolation, with our own scripts for the force constants and sums", "known_error": "In our tests on crystals that r²SCAN makes metals without moments, the entropy at 298 K was typically 2% from the measured one and at worst 13% too low (13 crystals), the highest optical frequency at Γ, without any longitudinal shift, typically 4% and at worst 14% (14), and the zone's boundary wasn't tested."}, "notes": ["The force constants are from frozen waves at 8 distinct wavevectors, on a superlattice that is at least 14 Å across.", "The electrons are smeared by 0.15 eV, which weakens any anomaly that comes from the Fermi surface.", "The sums over the modes are given whether or not the crystal survives to each temperature, and leave out anharmonicity, thermal expansion and the electrons' part.", "The k-points can move a metal's low modes far: in our tests a denser mesh raised one by half in one metal, and made a large imaginary one real in another.", "An instability that the Fermi surface causes between the calculated wavevectors could be missed, as could a weak one to a uniform strain.", "The Debye temperature is that of a Debye spectrum with the same mean frequency, and can lie far from the usual one, which rests on the sound waves.", "The dispersion's lines are in the reciprocal axes of the conventional cell, and run from Γ up to the wave that doubles the primitive cell. A point with * is interpolated, which is least sure for the lowest branches, and can make a real mode imaginary."], "caution": "Some of these results are doubtful; see the notes after them.", "values": {"has_imaginary_modes": false, "highest_frequency_cm-1": 401, "optical_frequencies_at_gamma_cm-1": [127, 127, 171, 171, 216, 244, 317, 347, 381, 381, 384, 384], "frequencies_at_zone_boundary_cm-1": {"A": [83, 83, 94, 94, 130, 171, 177, 177, 248, 329, 372, 380, 380, 387, 387], "L": [106, 116, 157, 168, 170, 200, 200, 251, 268, 321, 347, 360, 363, 370, 378], "M": [126, 127, 155, 158, 165, 181, 210, 246, 280, 317, 343, 360, 364, 369, 369]}, "dispersion_cm-1": {"(ζ, 0, 0)": {"ζ = 0": [0, 0, 0, 127, 127, 171, 171, 216, 244, 317, 347, 381, 381, 384, 384], "ζ = 1/8*": [49, 52, 92, 138, 155, 171, 174, 211, 242, 316, 335, 376, 382, 387, 391], "ζ = 1/4": [90, 95, 150, 158, 174, 175, 186, 221, 241, 312, 323, 367, 376, 385, 400], "ζ = 3/8*": [111, 134, 143, 158, 175, 182, 208, 240, 262, 309, 337, 360, 368, 371, 390], "ζ = 1/2": [126, 127, 155, 158, 165, 181, 210, 246, 280, 317, 343, 360, 364, 369, 369]}, "(ζ, ζ, 0)": {"ζ = 0": [0, 0, 0, 127, 127, 171, 171, 216, 244, 317, 347, 381, 381, 384, 384], "ζ = 1/6*": [99, 124, 158, 159, 182, 183, 188, 223, 240, 311, 322, 368, 375, 380, 396], "ζ = 1/4": [129, 149, 157, 168, 187, 201, 215, 238, 254, 306, 331, 349, 364, 369, 386], "ζ = 1/3*": [141, 148, 148, 185, 197, 197, 222, 250, 250, 317, 317, 346, 346, 368, 387], "ζ = 1/2": [126, 127, 155, 158, 165, 181, 210, 246, 280, 317, 343, 360, 364, 369, 369]}, "(0, 0, ζ)": {"ζ = 0": [0, 0, 0, 127, 127, 171, 171, 216, 244, 317, 347, 381, 381, 384, 384], "ζ = 1/8*": [24, 24, 40, 124, 124, 172, 172, 213, 244, 316, 353, 381, 381, 384, 384], "ζ = 1/4*": [48, 48, 79, 117, 117, 175, 175, 202, 245, 319, 363, 380, 380, 386, 386], "ζ = 3/8*": [69, 69, 105, 105, 112, 176, 176, 184, 247, 325, 370, 380, 380, 387, 387], "ζ = 1/2": [83, 83, 94, 94, 130, 171, 177, 177, 248, 329, 372, 380, 380, 387, 387]}}, "density_of_states": {"bin_width_cm-1": 25, "percent_of_modes": [0, 0, 1, 2, 6, 10, 10, 12, 8, 7, 4, 0, 7, 7, 14, 12, 0]}, "mean_frequency_cm-1": 248, "mean_frequency_by_element_cm-1": {"Ca": 163, "Al": 259, "Si": 279}, "debye_temperature_of_the_mean_frequency_K": 476, "widest_gap_cm-1": 25, "branch_groups": [{"branches": 9, "range_cm-1": [0, 280], "kinetic_energy_percent": {"Al": 41, "Ca": 33, "Si": 27}}, {"branches": 6, "range_cm-1": [305, 401], "kinetic_energy_percent": {"Si": 60, "Al": 39}}], "zero_point_energy_meV_per_atom": 46.1, "vibrational_free_energy_meV_per_atom": {"50 K": 46, "100 K": 44, "200 K": 33, "298 K": 12, "600 K": -92, "1000 K": -288}, "vibrational_entropy_J_per_K_mol_atoms": {"50 K": 1.1, "100 K": 5.7, "200 K": 16.1, "298 K": 24.3, "600 K": 40.6, "1000 K": 53.0}, "isochoric_heat_capacity_J_per_K_mol_atoms": {"50 K": 3.2, "100 K": 10.7, "200 K": 19.0, "298 K": 21.9, "600 K": 24.1, "1000 K": 24.6}, "isochoric_specific_heat_at_298_K_J_per_g_K": 0.728, "mean_on_site_force_constant_N_per_m": {"Ca": 68, "Al": 121, "Si": 145}, "rms_displacement_along_one_axis_at_298_K_Å": {"Ca": 0.095, "Al": 0.088, "Si": 0.083}, "rms_displacement_along_one_axis_at_0_K_Å": {"Ca": 0.053, "Al": 0.054, "Si": 0.051}, "rms_displacement_by_axis_at_298_K_Å": {"Ca": {"c": 0.094, "perpendicular to c": 0.095}, "Al": {"c": 0.092, "perpendicular to c": 0.086}, "Si": {"c": 0.086, "perpendicular to c": 0.082}}}, "measured": ["Measured: Debye temperature 390 K (CaAl2Si2 type, calorimetric, relaxation calorimetry)."], "structure": {"cell": {"a": 4.139, "c": 7.103}, "sites": [["Ca", "1a", 0, 0, 0], ["Al", "2d", "1/3", "2/3", 0.3713], ["Si", "2d", "1/3", "2/3", 0.7346]], "relaxed_in": "r²SCAN", "starting_structure": "a measured one from the Crystallography Open Database"}, "ground_state": {"method": "r²SCAN", "program": "dft", "energy_above_hull_meV_per_atom": 0, "magnetic_order": "none"}, "notes_on_the_results": {"notes": ["The zone's boundary is listed only where a wave doubles the cell. The softest mode there has 41% of its kinetic energy on Ca, 35% on Si and 24% on Al, and moves the atoms mostly perpendicular to c. Ca moves furthest.", "It's calculated as a metal, without LO–TO splitting, so if the real crystal has a gap, the top of each band of modes may be too low."]}, "run_times": {"this_property": ["r²SCAN single point, 41 runs: from 9 s (5 atoms, 864 k-points) to 34 s (20 atoms, 216 k-points) on 16 vCPUs (AMD EPYC), summing to 14 min.", "phonopy, phonon spectrum and thermal properties from given force constants (5 atoms): 2 s on 4 vCPUs (AMD EPYC).", "phonopy, phonon density of states from given force constants (5 atoms): 2 s on 4 vCPUs (AMD EPYC).", "phonopy, phonon dispersion from given force constants (5 atoms): 2 s on 4 vCPUs (AMD EPYC).", "Together these used 3.9 vCPU-hours."]}}